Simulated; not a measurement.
{"formula": "C10H4Cl6N2", "space_group": "C2/c", "property": "effective masses", "method": {"name": "r²SCAN+rVV10 without spin–orbit coupling or phonons, as the bare bands' conductivity masses, averaged over each edge's carriers at 300 K", "program": "The DFT code and BoltzTraP2 26.3.1", "known_error": "We have no test on crystals of molecules or on bands as narrow as its electrons', whose masses depend strongly on the functional, and whose real carriers often hop as small polarons."}, "notes": ["A carrier's mass is the harmonic mean over directions.", "The distance to the next band is the least at one k-point, among the states within 0.1 eV of the edge.", "Values are capped at 50 mₑ. A heavier mass is only rough, and the interpolation's noise can make it far too light.", "Coordinates of k are in the reciprocal axes of the conventional cell.", "The remaining notes are on the crystal's structure and ground state.", "In a crystal of molecules, the gap in r²SCAN+rVV10 was typically 35 to 45% narrower than by G₀W₀ in our tests."], "structure": {"cell": {"a": 19.598, "b": 6.562, "c": 10.494, "beta": 111.09}, "sites": [["C", "4e", 0, 0.0465, 0.25], ["C", "4e", 0, 0.8294, 0.25], ["C", "8f", 0.0508, 0.1472, 0.3629], ["C", "8f", 0.0931, 0.1802, 0.9578], ["C", "8f", 0.0979, 0.034, 0.4678], ["C", "8f", 0.1433, 0.3195, 0.0696], ["H", "8f", 0.0523, 0.3125, 0.3655], ["H", "8f", 0.1375, 0.1074, 0.5555], ["N", "8f", 0.0466, 0.2797, 0.8543], ["Cl", "8f", 0.0891, 0.4833, 0.1296], ["Cl", "8f", 0.1962, 0.4715, 0.997], ["Cl", "8f", 0.2034, 0.1832, 0.2119]], "relaxed_in": "r²SCAN+rVV10", "starting_structure": "a measured one from the Crystallography Open Database"}, "values": {"electron_mass_mₑ": 10, "electron_masses_by_direction_mₑ": {"at 6° from c": 4.8, "at 6° from the normal to the bc plane": 21, "along b": 22}, "electron_density_of_states_mass_mₑ": 9.1, "effective_density_of_conduction_states_at_300_K_per_cm3": 6.8e+20, "conduction_bottom_at": "near k = (0, 0.28, 0)", "distance_to_the_next_conduction_band_eV": 0.0, "hole_mass_mₑ": 2.5, "hole_masses_by_direction_mₑ": {"along b": 0.98, "along c": 6.0, "normal to the bc plane": "over 50"}, "hole_density_of_states_mass_mₑ": 4.7, "effective_density_of_valence_states_at_300_K_per_cm3": 2.5e+20, "valence_top_at": "zone-boundary point k = (0.5, 0.5, 0)", "distance_to_the_next_valence_band_eV": 0.0}, "ground_state": {"method": "r²SCAN+rVV10", "program": "dft", "energy_above_hull_meV_per_atom": 224, "magnetic_order": "none"}, "notes_on_the_results": {"notes": ["Holes, whose edge lies at the zone-boundary point k = (0.5, 0.5, 0): 0.98 mₑ along b, 6.01 along c and 220 normal to the bc plane, with a harmonic mean of 2.52. Their density-of-states mass, with all bands and valleys, is 4.67 mₑ. At the edge's own wavevector, the next band lies 0.15 eV lower. Among the states within 0.1 eV of the edge, that vertical distance falls to zero.", "The remaining notes are on the crystal's structure and ground state.", "Another structure of this formula, a measured one (COD 2211775) in space group P2_1/c, made of separate C₅H₂NCl₃ molecules, lies 11 meV per atom below the crystal."]}, "run_times": {"this_property": ["r²SCAN+rVV10 single point with band energies, 6 runs (44 atoms, 16 k-points): from 8 s (bands at 2 k-points) to 47 s (bands at 258 k-points) on 16 vCPUs, summing to 3.0 min.", "BoltzTraP2, band interpolation and Boltzmann transport (44 atoms, 7 bands, 431 irreducible k-points): 5 s on 4 vCPUs (Intel Xeon).", "Together these used 49 vCPU-minutes."]}}